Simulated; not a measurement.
{"formula": "Ba2CaCoV2F14", "space_group": "C2/c", "property": "surface energy and band edges", "of": {"face": "(3 1 0)", "termination": "F, with 4 F at 0.68 Å and F at 1.12 Å beneath it as cut"}, "method": {"name": "r²SCAN+U (U = 2.3 eV on Co and 1 eV on V) on a slab", "program": "dft"}, "notes": ["The cut isn't flat, but goes round some atoms.", "In the slab, the orbitals that have a U started from the crystal's own filling. The free atoms were slightly shaken. The outer ions' other fillings weren't searched, and one may lie lower.", "The slab is bare and stoichiometric. A learned potential (PET-OMat) chose its cut and starting positions, from which r²SCAN+U relaxed it.", "The remaining notes are on the crystal's structure and ground state.", "In our tests on five chlorides and bromides, the gap in r²SCAN with a U was up to 1.5 eV too narrow. We have tested no fluoride, whose gap may be several eV too narrow.", "r²SCAN+U can choose the wrong magnetic order, or give one to a crystal that really has none."], "caution": "Some of these results are doubtful; see the notes after them.", "values": {"surface_energy_J_per_m2": null, "ionisation_energy_eV": null, "electron_affinity_eV": null}, "structure": {"cell": {"a": 13.726, "b": 5.357, "c": 14.858, "beta": 91.6}, "sites": [["Ba", "8f", 0.1916, 0.4565, 0.1198], ["Ca", "4e", 0, 0.943, 0.25], ["Co", "4a", 0, 0, 0], ["V", "8f", 0.1187, 0.4983, 0.3764], ["F", "8f", 0.0108, 0.41, 0.6579], ["F", "8f", 0.0567, 0.0874, 0.1206], ["F", "8f", 0.0838, 0.308, 0.4858], ["F", "8f", 0.1238, 0.2046, 0.9529], ["F", "8f", 0.1264, 0.2185, 0.2976], ["F", "8f", 0.1613, 0.2827, 0.7758], ["F", "8f", 0.2498, 0.45, 0.4165]], "relaxed_in": "r²SCAN+U (U = 2.3 eV on Co and 1 eV on V)", "starting_structure": "a calculated one from the Materials Project", "slab": {"atoms": 160, "thickness_A": 13.9, "surface_cell": {"a": 10.57, "b": 14.86, "gamma": 89.0}}}, "ground_state": {"method": "r²SCAN+U", "program": "dft", "energy_above_hull_meV_per_atom": 0, "magnetic_order": "antiferromagnetic"}, "notes_on_the_results": {"notes": ["The slab, or the cell that it's set against, may not have kept the crystal's state of spins and orbitals. So its figures are unreliable, and none is given as a value.", "The cut breaks 10.2 Ba–F (2.66 to 3.09 Å), 3.8 Ca–F (2.34 to 2.54 Å) and 2.5 Co–F (2.03 to 2.16 Å) bonds per nm², for the two new faces together."], "on_the_method": {"known_error": "None applies, since it gives no value."}}, "run_times": {"this_property": ["The learned potential PET-OMat, first guess at the structure, which DFT may not use (80 atoms): 17 s on 4 vCPUs (AMD EPYC).", "The learned potential PET-OMat, screening and relaxations of candidate slabs, 5 runs: from 10 s (at most 96 atoms) to 15 min (at most 200 atoms, 7 faces) on 16 vCPUs, summing to 26 min.", "r²SCAN+U relaxation in a fixed cell, 2 runs (4 k-points, spin-polarised, cell with vacuum): 14 min (240 atoms, 6 steps) and 21 min (160 atoms, 18 steps) on 32 vCPUs (AMD EPYC).", "r²SCAN+U relaxation in a fixed cell, 7 runs (spin-polarised): from 3.2 min (80 atoms, 12 k-points, 6 steps) to 30 min (160 atoms, 4 k-points, cell with vacuum, 18 steps) on 16 vCPUs (AMD EPYC), summing to 74 min.", "r²SCAN+U single point, 11 runs (spin-polarised): from 48 s (80 atoms, 12 k-points) to 12 min (240 atoms, 4 k-points, cell with vacuum) on 16 vCPUs (AMD EPYC), summing to 39 min.", "r²SCAN+U single point with band energies, 2 runs (spin-polarised): 34 s (80 atoms, 8 k-points, bands at 1 k-point) and 34 min (240 atoms, 4 k-points, bands at 14 k-points, cell with vacuum) on 16 vCPUs (AMD EPYC).", "HSE06 single point with band energies (80 atoms, 6 k-points, bands at 2 k-points, spin-polarised): 3.4 min on 32 vCPUs (AMD EPYC).", "HSE06 single point, with its SCF unconverged (160 atoms, 2 k-points, spin-polarised, cell with vacuum): 1.7 h on 32 vCPUs (Intel Xeon).", "HSE06 single point, out of memory (160 atoms, 2 k-points, spin-polarised, cell with vacuum): 22 s on 16 vCPUs (AMD EPYC).", "Together these used 122 vCPU-hours.", "These runs were for 5 cuts of its faces together."]}}